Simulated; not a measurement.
{"formula": "CsCuHgSe2", "space_group": "Cmme", "property": "Bader charges", "method": {"name": "r²SCAN+rVV10, with Bader's analysis of the density", "program": "our DFT code", "known_error": "In our tests on over 100 crystals, our DFT code's and VASP's mean charges of an element differed by 0.01 e in the median, and by about 0.3 e at most, in perchlorates, where our DFT code's match a calculation with all the electrons."}, "notes": ["A Bader charge is not an oxidation state: in a salt it's usually smaller, and in an alloy it also counts how the atoms share the space.", "Our own script averages the atoms' charges, and gives any maximum of the density on a bond between two like atoms of a non-metal or metalloid to those atoms.", "The values leave out spin–orbit coupling.", "The remaining notes are on the crystal's structure and ground state.", "r²SCAN+rVV10 puts Cu's and Ag's filled d levels too high, so such a compound's gap is typically 0.6 to 1.1 eV too narrow, and can close."], "values": {"mean_charges_e": {"Cs": 0.8, "Cu": 0.28, "Hg": 0.36, "Se": -0.72}, "mean_basin_volumes_Å3": {"Cs": 37.3, "Cu": 19.3, "Hg": 24.2, "Se": 32.4}}, "structure": {"cell": {"a": 6.635, "b": 14.245, "c": 6.168}, "sites": [["Cs", "4g", 0, 0.25, 0.2474], ["Cu", "4c", 0, 0, 0], ["Hg", "4b", 0.25, 0, 0.5], ["Se", "8m", 0, 0.1109, 0.7398]], "relaxed_in": "r²SCAN+rVV10", "starting_structure": "a calculated one from the Alexandria database"}, "ground_state": {"method": "r²SCAN+rVV10", "program": "our DFT code", "energy_above_hull_meV_per_atom": 54, "magnetic_order": "none"}, "run_times": {"this_property": ["Our DFT code, r²SCAN+rVV10 single point with Bader charges (10 atoms, 128 k-points): 64 s on 4 vCPUs (Intel Xeon)."]}}